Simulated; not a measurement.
{"formula": "Sr2CrO4", "space_group": "P2_1/c", "property": "refractive index and optical absorption", "method": {"name": "r²SCAN+U by independent particles, moved to HSE06's gap, without excitons, local fields, phonons or spin–orbit coupling", "program": "dft", "known_error": "We have no test on magnets, and in our tests on 54 other crystals with direct gaps over 1.2 eV, it missed the refractive index measured below the gap by 3% on average."}, "notes": ["In a magnet one shift for all transitions is crude, and those within an ion's own shell, which colour many such crystals, are missing.", "The onsets share the error of HSE06's gap. In our tests on 44 magnetic insulators of 3d metals, HSE06 missed the measured gap, mostly an edge of absorption, by 0.7 eV on average, and was usually too wide.", "The remaining notes are on the crystal's structure and ground state.", "In our tests on oxides, the gap in r²SCAN with a U missed measured ones by 0.5 eV on average, and was about as often too wide as too narrow.", "r²SCAN+U can choose the wrong magnetic order, or give one to a crystal that really has none."], "caution": "The crystal's structure or ground state is in some doubt; see the notes after the results.", "values": {"refractive_index_at_long_wavelengths": 1.89, "electronic_permittivity": 3.56, "refractive_index_at_589_nm": 1.93, "refractive_index_at_589_nm_by_polarisation": {"at 3° from c": 1.88, "nearly perpendicular to the bc plane": 1.95, "along b": 1.96}, "birefringence_at_long_wavelengths": 0.074, "birefringence_at_589_nm": 0.081, "abbe_number": 28, "onset_of_direct_absorption_at_1_per_μm_eV": 3.72, "onset_above_band_gap_eV": 0.1, "onset_of_direct_absorption_at_10_per_μm_eV": 3.88, "direct_absorption_at_589_nm_per_μm": 0, "efficiency_of_an_ideal_solar_cell_0.5_μm_thick_by_direct_absorption_percent": 0.5}, "structure": {"cell": {"a": 5.847, "b": 7.237, "c": 11.017, "beta": 116.19}, "sites": [["Sr", "4e", 0.0166, 0.0035, 0.3004], ["Sr", "4e", 0.2937, 0.6498, 0.5669], ["Cr", "4e", 0.3524, 0.2144, 0.5837], ["O", "4e", 0.1445, 0.167, 0.1373], ["O", "4e", 0.2666, 0.1688, 0.9257], ["O", "4e", 0.2706, 0.5175, 0.0609], ["O", "4e", 0.3221, 0.7499, 0.3076]], "relaxed_in": "r²SCAN+U (U = 1 eV on Cr)", "starting_structure": "a guess, made by putting other elements into a known structure and scaling its cell"}, "ground_state": {"method": "r²SCAN+U", "program": "dft", "energy_above_hull_meV_per_atom": 5, "magnetic_order": "antiferromagnetic"}, "notes_on_the_results": {"notes": ["Every transition is moved up by 1.51 eV, which makes the least direct gap 3.69 eV, as in HSE06. The band gap in HSE06 is 3.62 eV, and without phonons nothing is absorbed between the two.", "The transition across r²SCAN+U's least direct gap, at Γ, is forbidden or nearly so: its Kane energy 2|p|²/m is under 0.01 eV. No transition at that point up to 3.0 eV higher has a mean Kane energy of 1 eV.", "Some polarisation reaches 1 per μm at 3.71 eV, and at 3.80 eV all of them do, a spread of 0.09 eV. The first polarisation lies at 26° from a and the last at 51° from c, 89° apart.", "Up to 11 eV, the mean ε₂, smoothed by 0.1 eV, has peaks of 1.2 at 4.0 eV, 0.30 at 5.1 eV, 4.7 at 7.3 eV and 5.6 at 8.3 eV.", "The remaining notes are on the crystal's structure and ground state.", "The crystal's relaxation moved far from the starting structure.", "The crystal lies 5 meV per atom above another structure of this formula, a measured one (COD 1539958) in space group Pna2_1."]}, "run_times": {"this_property": ["HSE06 single point with band energies (28 atoms, 24 k-points, bands at 5 k-points, spin-polarised): 2.0 min on 16 vCPUs (Intel Xeon).", "r²SCAN+U single point with independent-particle optics (28 atoms, 90 k-points, 45-point k-mesh for the optics, 264 bands, k·p interpolation between the k-points, spin-polarised): 2.6 min on 16 vCPUs (AMD EPYC).", "r²SCAN+U single point with independent-particle optics (28 atoms, 90 k-points, 1 k-point for the optics, 101 empty bands, spin-polarised): 2.0 min on 16 vCPUs (AMD EPYC).", "Together these used 1.8 vCPU-hours."]}}